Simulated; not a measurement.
{"formula": "BiVO3F", "space_group": "P2_1/c", "property": "effective masses", "method": {"name": "r²SCAN+U without spin–orbit coupling or phonons, as the bare bands' conductivity masses, averaged over each edge's carriers at 300 K", "program": "The DFT code and BoltzTraP2 26.3.1"}, "notes": ["A carrier's mass is the harmonic mean over directions.", "The distance to the next band is the least at one k-point, among the states within 0.1 eV of the edge.", "A density-of-states mass is that of one band with both spins which would hold as many carriers.", "Spin–orbit coupling on its heavy atoms can change the masses markedly.", "The moments are held in their order, which a real crystal may have lost at 300 K. Another order, even of nearly the same energy, can halve or double a heavy mass.", "Values are capped at 50 mₑ. A heavier mass is only rough, and the interpolation's noise can make it far too light.", "These masses can depend strongly on the U, and with the same U two codes differed by a quarter in one of our tests. Real carriers in such a crystal may hop as small polarons, which are left out.", "Coordinates of k are in the reciprocal axes of the conventional cell.", "The remaining notes are on the crystal's structure and ground state.", "r²SCAN+U can choose the wrong magnetic order, or give one to a crystal that really has none.", "A U can give moments to a compound with one d electron that really has none, as it does the metal SrVO₃, and VO₂, whose ions really pair."], "caution": "Some of these results are doubtful; see the notes after them.", "structure": {"cell": {"a": 5.285, "b": 4.962, "c": 13.217, "beta": 107.32}, "sites": [["Bi", "4e", 0.222, 0.2026, 0.1684], ["V", "4e", 0.3717, 0.2222, 0.428], ["O", "4e", 0.0779, 0.1234, 0.3506], ["O", "4e", 0.3987, 0.0766, 0.5673], ["O", "4e", 0.4611, 0.0987, 0.8079], ["F", "4e", 0.2634, 0.5581, 0.4855]], "relaxed_in": "r²SCAN+U (U = 1 eV on V)", "starting_structure": "a calculated one from the Open Quantum Materials Database"}, "values": {"electron_mass_mₑ": 6.1, "electron_masses_by_direction_mₑ": {"at 2° from c": 4.7, "at 2° from the normal to the bc plane": 6.5, "along b": 8.0}, "electron_density_of_states_mass_mₑ": 5.7, "effective_density_of_conduction_states_at_300_K_per_cm3": 3.4e+20, "conduction_bottom_at": "near k = (0.25, 0, −0.58)", "distance_to_the_next_conduction_band_of_its_spin_eV": 0.0, "distance_to_the_conduction_bottom_of_the_other_spin_eV": 0.71, "hole_mass_mₑ": 17, "hole_masses_by_direction_mₑ": {"along c": 7.4, "along b": 29, "normal to the bc plane": "over 50"}, "hole_density_of_states_mass_mₑ": 14, "effective_density_of_valence_states_at_300_K_per_cm3": 1.3e+21, "valence_top_at": "zone-boundary point k = (0.5, 0, 0)", "distance_to_the_next_valence_band_of_its_spin_eV": 0.0, "distance_to_the_valence_top_of_the_other_spin_eV": 1.37}, "ground_state": {"method": "r²SCAN+U", "program": "dft", "energy_above_hull_meV_per_atom": 3, "magnetic_order": "ferromagnetic", "kind_of_order_is_decided_in_this_method": false}, "notes_on_the_results": {"notes": ["Holes, whose edge lies at the zone-boundary point k = (0.5, 0, 0): 7.36 mₑ along c, 29.0 along b and 380 normal to the bc plane, with a harmonic mean of 17.3. Their density-of-states mass, that of one band with both spins which would hold as many carriers as all their valleys do, is 14.0 mₑ. At the edge's own wavevector, the next band of its spin lies 0.05 eV lower. Among the states within 0.1 eV of the edge, that vertical distance falls to zero. The other spin's edge lies about 1.37 eV lower.", "The gap of these bands, 1.76 eV, is well under HSE06's, 3.37, but HSE06 can overstate the gaps of such compounds, so either may be the nearer.", "The remaining notes are on the crystal's structure and ground state.", "The magnetic order is undecided, since the lowest states are too close to rank with confidence.", "The gap depends on the order: in r²SCAN+U and on the same k-points, another state, with opposed spins and no net moment, has a gap that is 0.13 eV wider."], "on_the_method": {"known_error": "We have no test on magnets or on bands as narrow as its electrons' and holes', whose masses depend strongly on the functional and the U, and whose real carriers often hop as small polarons."}}, "run_times": {"this_property": ["r²SCAN+U single point with band energies, 7 runs (24 atoms, 128 k-points, spin-polarised): from 23 s (bands at 9 k-points) to 91 s (bands at 320 k-points) on 16 vCPUs (AMD EPYC), summing to 6.3 min.", "BoltzTraP2, band interpolation and Boltzmann transport (24 atoms, 10 bands, 583 irreducible k-points): 31 s on 4 vCPUs (AMD EPYC).", "Together these used 1.7 vCPU-hours."]}}